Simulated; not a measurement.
{"formula": "Na4CdGe2Se6", "space_group": "C2", "property": "refractive index and optical absorption", "method": {"name": "r²SCAN by independent particles, moved to HSE06's gap, without excitons, local fields, phonons or spin–orbit coupling", "program": "dft", "known_error": "In our tests on 54 crystals with direct gaps over 1.2 eV, it missed the refractive index measured below the gap by 3% on average, while Abbe numbers were about a quarter too high, and absorption near the edge was often only half the measured."}, "notes": ["The onsets share the error of HSE06's gap. In our tests on 150 semiconductors to which it gave 1 to 4 eV, HSE06 missed the measured gap by 0.3 eV on average, and was up to about 1 eV too narrow in ionic ones.", "Coordinates of k are in the reciprocal axes of the conventional cell.", "The remaining notes are on the crystal's structure and ground state.", "The gap in r²SCAN is typically 20 to 30% too narrow, by our tests."], "structure": {"cell": {"a": 7.839, "b": 12.082, "c": 7.104, "beta": 106.97}, "sites": [["Na", "2a", 0, 0, 0], ["Na", "2a", 0, 0.3085, 0], ["Na", "2a", 0, 0.6666, 0], ["Na", "2b", 0, 0.8419, 0.5], ["Cd", "2b", 0, 0.4764, 0.5], ["Ge", "4c", 0.1611, 0.1591, 0.5564], ["Se", "4c", 0.2342, 0.5015, 0.2494], ["Se", "4c", 0.2337, 0.6511, 0.7215], ["Se", "4c", 0.2381, 0.3248, 0.7422]], "relaxed_in": "r²SCAN", "starting_structure": "a guess, made by putting other elements into another crystal's structure, and relaxing or resizing it with learned potentials"}, "values": {"refractive_index_at_long_wavelengths": 2.36, "electronic_permittivity": 5.57, "refractive_index_at_589_nm": 2.53, "refractive_index_at_589_nm_by_polarisation": {"nearly perpendicular to the bc plane": 2.46, "at 10° from c": 2.53, "along b": 2.6}, "birefringence_at_long_wavelengths": 0.132, "birefringence_at_589_nm": 0.143, "abbe_number": 9.3, "onset_of_direct_absorption_at_1_per_μm_eV": 2.93, "onset_above_band_gap_eV": 0.05, "onset_of_direct_absorption_at_10_per_μm_eV": 3.23, "direct_absorption_at_589_nm_per_μm": 0, "efficiency_of_an_ideal_solar_cell_0.5_μm_thick_by_direct_absorption_percent": 5.4}, "ground_state": {"method": "r²SCAN", "program": "dft", "energy_above_hull_meV_per_atom": 1, "magnetic_order": "none"}, "notes_on_the_results": {"notes": ["Every transition is moved up by 0.54 eV, which makes the least direct gap 2.91 eV, as in HSE06. The band gap in HSE06 is 2.88 eV, and without phonons nothing is absorbed between the two.", "The transition across r²SCAN's least direct gap, at a point near k = (0.23, 0, 0.34), is weak: its Kane energy 2|p|²/m is 0.16 eV, as a mean over polarisations. The first transition at that point whose mean Kane energy is 1 eV or more lies 1.12 eV higher.", "Some polarisation reaches 1 per μm at 2.91 eV, and at 3.17 eV all of them do, a spread of 0.26 eV. The first polarisation lies nearly perpendicular to the bc plane and the last at 10° from c, 89° apart.", "Up to 10 eV, the mean ε₂, smoothed by 0.1 eV, has peaks of 7.8 at 5.1 eV, 7.6 at 5.9 eV and 8.5 at 7.2 eV.", "Sunlight (AM1.5G) offers 2.5 mA/cm² above the band gap of 2.88 eV, of which a film 500 nm thick on a mirror, with no reflection at its front, absorbs 2.3. With only the radiative loss of a perfect absorber with that gap, a film's efficiency would be 5.4%."]}, "run_times": {"this_property": ["HSE06 single point with band energies (13 atoms, 30 k-points, bands at 9 k-points): 23 s on 16 vCPUs (AMD EPYC).", "r²SCAN single point with independent-particle optics (13 atoms, 60 k-points, 30-point k-mesh for the optics, 149 bands, k·p interpolation between the k-points): 1.9 min on 4 vCPUs (Intel Xeon).", "r²SCAN single point with independent-particle optics (13 atoms, 60 k-points, 1 k-point for the optics, 23 empty bands): 48 s on 4 vCPUs (Intel Xeon).", "Together these used 17 vCPU-minutes."]}}